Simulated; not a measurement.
{"step": "Mo(NH)Cl3* → MoNCl3* + H*", "face": "β-Mo₂N(001)", "about": "Part of a network of reactions for the thermal atomic layer deposition of Mo2N on itself. The slab was cut from the crystal at rev-vdW-DF2's lattice (a = 4.244, c = 7.987 Å), and is 10.3 Å thick, with its lowest 67% of atoms held and Mo and N outermost. In rev-vdW-DF2 it had the lowest surface energy of 12 endings with the film's own formula, of 8 low-index faces that aren't polar, each in its smallest cell. In rev-vdW-DF2's tests of this slab with Cl, CO and an adatom, a finer k-mesh than the energies' moved an energy of adsorption by up to 0.03 eV (1.3%), a wider cell (where the site was the same) by 0.01 eV (0.4%), and more held layers by 0.01 eV (0.6%), where the percentages are of those energies' mean size. In rev-vdW-DF2 3.5% of the bulk crystal's phonon modes are imaginary, down to 125i cm⁻¹, so it may distort, though this slab didn't. By that functional's static energies this ending would take up more N wherever the film is stable, so a lone fragment here binds to a face that would probably be partly covered. Vibrations are taken on a rigid slab, so by the reduced mass the stretch of a bond to one of its N, other than H's, can be a quarter or more too low. The film is taken to be this form of the crystal, though it may grow in another, or be amorphous.", "method": "Plane-wave PAW DFT in our DFT code. rev-vdW-DF2 made the structures and vibrations, from starts that learned potentials proposed, and r²SCAN+rVV10, optB88-vdW and RPBE are single points on those structures. optB88-vdW is close kin to rev-vdW-DF2, so their agreement shows little, and RPBE has no dispersion, so it binds large fragments too weakly. A star marks what is adsorbed. Each fragment is alone in its cell on a clean face, where a film that grows is crowded and rough. Energies are electronic, with no zero-point energy unless they say so. The slab is Mo72N36, with its lowest 72 atoms held, in a cell of 1.08 nm² by 25 Å, with a dipole correction. Its k-mesh is 2×2 shifted for structures and 3×3 shifted for energies, which are extrapolated from a Gaussian smearing of 0.2 eV. Each energy had a search for lower electronic states. rev-vdW-DF2's also tested for a magnet, and the other methods have spin only where it found one. Wavenumbers are with the slab held still, so by the reduced mass the stretch of a bond to one of its atoms is too low, by up to about half where that atom is much the lighter. Reactants and products are each at their lowest found, and apart, from runs that aren't among those timed here. Atoms count as bonded within 1.22 times the sum of their covalent radii plus 0.1 Å, and hollows of different stacking aren't told apart.", "search": "The learned potential PET-MAD began 18 scans and 40 guesses with the bonds half made, and refined the lowest, which it also tried at 24 other places. Another learned potential climbed from 32 copies of the lowest tops. DFT tried 2 of the lowest paths, and a lower one may exist. Moves between sites and conformers are taken to be faster than the step. One calculator jumped between all these structures, which is the likely cause of any warning on its trajectory's energy.", "known_errors": ["Against 15 barriers of small molecules on Ru, Rh, Ir and NiAl, derived from measurements (three are those of functionals that match molecular beams, one of them RPBE), the mean absolute error was 0.41 eV (46% of the mean size) in rev-vdW-DF2, 0.50 (55%) in r²SCAN+rVV10, 0.35 (39%) in optB88-vdW and 0.16 (18%) in RPBE. On average rev-vdW-DF2 put the 7 from the gas 0.56 eV (77%) too low, the 5 splittings on the surface 0.29 eV (31%) too low and the 3 recombinations 0.28 eV (22%) too high. In rev-vdW-DF2, 29 differences between them of over 0.2 eV (0.87 on average) were 58% off, and 86% had the right sign. So rev-vdW-DF2 missed our pass mark (0.2 eV and 25%, with differences under 50% off and 85% right in sign). RPBE met it. Trends between faces are barely tested. No measured case had a halogen, a precursor or a large ligand, or was on Mo or a silicide.", "In all 26 whole reactions that were checked against tabulated enthalpies (of metal halides, carbonyls and RuO₄), all four methods put the way from the gaseous precursor to the film too far uphill, by a mean 1.6 to 1.9 eV a molecule (47% to 57% of the mean size). Their spread doesn't show this error, and how it's shared among the steps is unknown.", "A random 162 steps were searched again on PET-MAD alone, about three times as hard and from another seed. In rev-vdW-DF2 its top was over 0.1 eV lower (about 14% of a typical barrier) in 24, and that much higher in 11. Only 10 of the lower ones were converged saddles that lead to the products, and those were at most 0.5 eV lower.", "As a test of the program alone, VASP made r²SCAN+rVV10 single points on the same structures for 1099 steps of smaller fragments without spin. Its barriers differed from our DFT code's by a mean 0.004 eV (0.6% of their mean size), and by at most 0.03."], "outcome": "The top is a saddle that was converged on DFT's forces, with a negative curvature along its mode. DFT relaxations from its two sides gave the structures before and after it. Those could stop at 0.05 eV/Å, so either may be a shelf and no true minimum.", "top_above_the_reactants_eV": {"rev-vdW-DF2": 1.06, "r²SCAN+rVV10": 1.08, "optB88-vdW": 1.09, "RPBE": 1.06, "range": "0.03 eV, 3% of their mean size (0.03 eV without RPBE)"}, "reaction_energy_eV": {"rev-vdW-DF2": -0.09, "r²SCAN+rVV10": -0.12, "optB88-vdW": -0.05, "RPBE": -0.08, "range": "0.07 eV, of values near zero (0.07 eV without RPBE)", "signs": "agree"}, "rates": {"about": "By transition-state theory, at kT/h over the highest in free energy of the top and the two sides, with no tunnelling, diffusion or count of equivalent paths. Where two fragments meet, a constant is per site, and is to be multiplied by both coverages. The adsorbate's atoms vibrate harmonically on a rigid slab, with imaginary modes and those under 50 cm⁻¹ raised to that, which understates the entropy of what is loosely bound.", "°C": [200, 300, 400], "forward": {"rev-vdW-DF2_zero_point_change_to_the_top_eV": -0.17, "rev-vdW-DF2_prefactor_over_the_top_at_300_°C_per_s": "8.1e+12", "log10_rate_constant_per_s": {"rev-vdW-DF2": [3.3, 5.1, 6.3], "r²SCAN+rVV10": [3.1, 4.9, 6.1], "optB88-vdW": [3.0, 4.8, 6.0], "RPBE": [3.4, 5.1, 6.3], "range": [0.4, 0.3, 0.3], "range_without_RPBE": [0.3, 0.3, 0.3]}}, "backward": {"rev-vdW-DF2_zero_point_change_to_the_top_eV": -0.01, "rev-vdW-DF2_prefactor_over_the_top_at_300_°C_per_s": "9.1e+12", "log10_rate_constant_per_s": {"rev-vdW-DF2": [0.8, 3.0, 4.5], "r²SCAN+rVV10": [0.3, 2.5, 4.1], "optB88-vdW": [0.8, 3.0, 4.5], "RPBE": [0.9, 3.1, 4.6], "range": [0.6, 0.6, 0.5], "range_without_RPBE": [0.5, 0.5, 0.4]}}}, "in_rev-vdW-DF2": {"apart": {"Mo(NH)Cl3*": "Mo to 4 Mo; Cl to 1 Mo (×3); N to 1 Mo", "MoNCl3*": "Mo to 4 Mo; Cl to 1 Mo (×3); N to 1 Mo", "H*": "H to 4 Mo"}, "along_the_path": {"before": {"eV_against_the_top_on_the_structures_mesh": -1.06, "parting_N5–H6_Å": 1.03, "bonded": "Mo to 4 Mo; Cl to 1 Mo (×3); N to 1 Mo"}, "top": {"eV_against_the_top_on_the_structures_mesh": 0.0, "parting_N5–H6_Å": 1.43, "bonded": "Mo to 4 Mo; Cl to 1 Mo (×3); N to 1 Mo; H to 1 Mo"}, "after": {"eV_against_the_top_on_the_structures_mesh": -1.08, "parting_N5–H6_Å": 2.93, "bonded": "Mo to 4 Mo; Cl to 1 Mo (×3); N to 1 Mo; H to 4 Mo"}}, "at_the_top": {"bonds_to_the_slab_Å": {"Mo1–Mo(s)": [2.73, 2.87, 2.9, 3.11], "Cl2–Mo(s)": [2.46], "Cl3–Mo(s)": [2.48], "Cl4–Mo(s)": [2.46], "N5–Mo(s)": [2.08], "H6–Mo(s)": [1.88]}, "own_bonds_Å": {"Mo1–Cl2": 2.44, "Mo1–Cl3": 2.59, "Mo1–Cl4": 2.44, "Mo1–N5": 1.78}, "bader_charge_e": -1.42, "bader_charges_e": {"Mo1": 1.23, "Cl2": -0.56, "Cl3": -0.6, "Cl4": -0.56, "N5": -0.95, "H6": 0.01}, "work_function_eV": {"clean": 4.15, "with_it": 4.64}, "d_band_centre_of_the_bonded_atoms_when_clean_eV": -0.3, "largest_move_of_a_slab_atom_Å": 0.2, "wavenumbers_cm-1": "1345i 82 90 103 144 155 168 179 213 216 250 282 290 301 402 542 770 1309", "structure_Å": "Mo1 0.00 0.00 1.79; Cl2 -1.53 1.85 2.23; Cl3 1.79 1.81 2.25; Cl4 1.85 -1.54 2.21; N5 -1.26 -1.26 1.86; H6 -1.80 -2.41 1.21; Mo(s) 1.66 1.69 -0.22; Mo(s) -1.32 -1.29 -0.22; Mo(s) 1.65 -1.22 -0.22; Mo(s) -1.30 1.65 -0.21"}}, "doubts": ["Some of these results are doubtful; see the notes after them."], "notes_on_the_results": {"doubts": ["Mo(NH)Cl3* had the program's warning on its electronic state: density in vacuum."]}, "run_times": ["a search for a fragment's poses with the learned potential PET-MAD (114 atoms): 699 s on 16 vCPUs (AMD EPYC).", "a search for a step's saddles with the learned potential PET-MAD (114 atoms): 644 s on 16 vCPUs (AMD EPYC).", "rev-vdW-DF2 search for a saddle and its ends in our DFT code, with the learned potential PET-MAD choosing the steps (114 atoms): 1,659 s on 16 vCPUs (Intel Xeon).", "rev-vdW-DF2 relaxation of a slab in our DFT code (108 atoms): 56 s on 16 vCPUs (AMD EPYC).", "rev-vdW-DF2 single point on a slab in our DFT code, with a search for lower electronic states, 3 runs (108 to 114 atoms): 35 to 606 s each on 16 vCPUs (AMD EPYC, Intel Xeon).", "r²SCAN+rVV10 single point on a slab in our DFT code, with a search for lower electronic states, 2 runs (108 to 114 atoms): 256 to 332 s each on 16 vCPUs (AMD EPYC, Intel Xeon).", "optB88-vdW single point on a slab in our DFT code, with a search for lower electronic states, 2 runs (108 to 114 atoms): 104 to 247 s each on 16 vCPUs (Intel Xeon).", "RPBE single point on a slab in our DFT code, with a search for lower electronic states, 2 runs (108 to 114 atoms): 56 to 180 s each on 16 vCPUs (AMD EPYC, Intel Xeon).", "searches for saddles and their ends with a learned potential, and not DFT (114 atoms): 7 s on one shared H100.", "rev-vdW-DF2 force constants of an adsorbate by finite differences in our DFT code (114 atoms): 590 s on 16 vCPUs (AMD EPYC)."]}